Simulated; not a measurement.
{"material": "amorphous Al₀.₈Ca₀.₂O₁.₄ on monolayer WSe₂", "family": "amorphous insulators on monolayer channels", "design": {"channel": "WSe2", "host": "Al", "guest": "Ca", "share": 0.2, "nitrogen": 0}, "what": "one periodic stack of amorphous Al₀.₈Ca₀.₂O₁.₄ and monolayer WSe₂, with two interfaces", "formula": "Al48Ca12W12H8O88Se24", "method": "A stack is periodic, with one perfect trigonal prismatic sheet of 12 formula units between the two faces of a film of the insulator. The film was melted and quenched alone by the learned potential PET-MAD, with every mass set to 25 u, and four hydrogens on each face, which extra anions balance (two H₂O in an oxide). Restraints kept it within 21 Å, the anions apart, and each hydrogen on an anion near its face. That potential, with D3's dispersion, laid the sheet on the film and set the stack's height. Then r²SCAN+rVV10 relaxed its atoms for up to about eight steps at Γ, and r²SCAN at one other k-point lined up the sheet and the film's middle by the potentials at their atoms. The insulator's edges are medians over 6 cells of the glass alone, which PET-MAD quenched and r²SCAN relaxed. They are from PBE0 with 1/ε∞ of exact exchange, in one snapshot of PET-MAD's zero-point and 300 K vibrations. The sheet is cut from the 2H crystal, as r²SCAN+rVV10 relaxes that. Its edges are the free sheet's in HSE06, each moved as spin–orbit coupling moves r²SCAN's. The code is our DFT code, but for the crystal, the spin–orbit shifts and the glass's ε∞, which are VASP's.", "check_against_measurements": {"summary": "This method failed its check, against 20 barriers for holes by photoemission on MoS₂ and WS₂ of one or more layers. A change of insulator was 1.31 eV off (root mean square), where 0.5 was allowed and predicting no change gives 1.28. The values were 1.0 eV off, and the worst, one each of TiO₂ and ZnO, 2.5 eV. Three changes of channel on silica were 0.95 eV off, against 0.57. Six conduction edges by internal photoemission were from 0.4 eV too low to 1.4 eV too high. These figures are from before hydrogen was tethered to the anions in the melt. The channel's gap, which the barrier for electrons subtracts, is unchecked, as are the density, the permittivity and the bonds.", "properties": {}}, "caveats": ["The barriers rest on the dipoles of the film's faces, which the potential and the assumed amount of hydrogen set, and the standard errors leave that out. The potential feels no long-range field, and nothing keeps a film unpolarised. So a stack's barriers are for the film's middle, between faces whose own can differ by 2 eV. An insulator that is grown on a sheet may meet it quite differently, and its screening of the sheet's gap isn't included.", "A stack has a gap if r²SCAN gives it over 0.3 eV at its one k-point. The others are averaged in, and the mean is unsound if they are the majority.", "By our own rule, a cell is partly crystallised if its cations' strongest Bragg peak is over half a perfect crystal's. Glassy ones have 0.15 to 0.4 of it, and some lie between.", "The hybrid's gaps of these glasses can miss those of real films by about 2 eV either way. Silica's is 9.9 eV against a measured 8.9 (Afanas'ev and Stesmans, 2000).", "The quick quench leaves defects in some films, such as molecules of water, or silicon with under four anions."], "this_stack": {"electron_barrier_ev": 2.179, "hole_barrier_ev": 3.046, "r2scan_gap_at_one_k_point_ev": 2.265}, "mean_of_all_stacks": {"electron_barrier_ev": 1.99, "hole_barrier_ev": 3.234, "percent_with_a_gap": 100.0}, "partly_crystallised": false, "strongest_bragg_peak_of_the_cations": 0.161, "closest_pair_across_without_hydrogen": {"atoms": "Se–O", "angstrom": 2.94}, "hydrogens_on_no_anion": 0, "oxygens_with_two_or_more_hydrogens": 0, "quench_ps": 15.0, "structure_from_learned_potential": {"lattice_angstrom": [[11.424, 0.0, 0.0], [-5.712, 9.894, 0.0], [0.0, 0.0, 25.94]], "sites_fractional": [["W", 0.1406, 0.6406, 0.0599], ["Se", 0.8058, 0.3061, 0.996], ["Se", 0.8088, 0.3074, 0.1244], ["W", 0.3076, 0.9742, 0.0606], ["Se", 0.9742, 0.6398, 0.9956], ["Se", 0.9748, 0.6411, 0.1242], ["W", 0.1399, 0.1386, 0.0588], ["Se", 0.8078, 0.8069, 0.9954], ["Se", 0.8079, 0.8074, 0.124], ["W", 0.3074, 0.474, 0.0589], ["Se", 0.9733, 0.1397, 0.9951], ["Se", 0.9742, 0.1396, 0.1226], ["W", 0.474, 0.8075, 0.0601], ["Se", 0.1405, 0.4743, 0.9951], ["Se", 0.1405, 0.4727, 0.1231], ["W", 0.4753, 0.3079, 0.0604], ["Se", 0.1418, 0.9727, 0.9954], ["Se", 0.1401, 0.9739, 0.124], ["W", 0.6416, 0.6412, 0.0597], ["Se", 0.3088, 0.3072, 0.9954], ["Se", 0.3052, 0.3045, 0.122], ["W", 0.8071, 0.9729, 0.0597], ["Se", 0.475, 0.6416, 0.9955], ["Se", 0.4739, 0.6405, 0.1233], ["W", 0.6412, 0.141, 0.0609], ["Se", 0.3077, 0.8079, 0.9962], ["Se", 0.3071, 0.8067, 0.1245], ["W", 0.8084, 0.474, 0.0602], ["Se", 0.475, 0.1425, 0.9977], ["Se", 0.4742, 0.1408, 0.1251], ["W", 0.9743, 0.807, 0.0597], ["Se", 0.6417, 0.4737, 0.996], ["Se", 0.6416, 0.4749, 0.1242], ["W", 0.9735, 0.3069, 0.0591], ["Se", 0.6407, 0.9746, 0.9964], ["Se", 0.641, 0.9732, 0.1244], ["O", 0.263, 0.1941, 0.6559], ["O", 0.3579, 0.0027, 0.798], ["Ca", 0.6766, 0.7312, 0.6531], ["Al", 0.0222, 0.2597, 0.3729], ["O", 0.8832, 0.1206, 0.3413], ["Al", 0.7547, 0.4473, 0.2668], ["O", 0.8831, 0.4081, 0.7816], ["O", 0.6367, 0.0867, 0.8164], ["O", 0.8132, 0.0054, 0.5349], ["O", 0.3228, 0.2545, 0.5515], ["Al", 0.927, 0.799, 0.4716], ["O", 0.3004, 0.4167, 0.7158], ["Ca", 0.2961, 0.9377, 0.4915], ["O", 0.0257, 0.0276, 0.2743], ["Al", 0.574, 0.9121, 0.2795], ["O", 0.0309, 0.6275, 0.7056], ["O", 0.592, 0.7645, 0.5755], ["Al", 0.1875, 0.2954, 0.672], ["O", 0.8675, 0.1348, 0.6365], ["O", 0.9647, 0.9294, 0.43], ["O", 0.9688, 0.3588, 0.4111], ["Al", 0.3266, 0.0574, 0.3815], ["Al", 0.7731, 0.5233, 0.3992], ["Al", 0.9576, 0.8241, 0.5966], ["Ca", 0.4424, 0.2867, 0.479], ["Al", 0.144, 0.9746, 0.2771], ["Ca", 0.6014, 0.8665, 0.7941], ["O", 0.8718, 0.4136, 0.8783], ["Al", 0.9521, 0.3533, 0.838], ["O", 0.3678, 0.444, 0.2285], ["Al", 0.9116, 0.0479, 0.5927], ["Ca", 0.6118, 0.6812, 0.3189], ["O", 0.0814, 0.1227, 0.5754], ["Al", 0.4507, 0.1271, 0.2737], ["O", 0.4115, 0.6249, 0.7881], ["O", 0.2984, 0.1084, 0.2505], ["O", 0.475, 0.6609, 0.3985], ["O", 0.2696, 0.1904, 0.7866], ["Al", 0.0952, 0.0921, 0.4193], ["O", 0.6084, 0.2801, 0.2701], ["O", 0.213, 0.9464, 0.3356], ["O", 0.4951, 0.9294, 0.6128], ["Al", 0.8145, 0.2568, 0.6329], ["Al", 0.3412, 0.5674, 0.2584], ["O", 0.8761, 0.9026, 0.6267], ["O", 0.1179, 0.8889, 0.7499], ["O", 0.2959, 0.857, 0.6734], ["O", 0.0519, 0.2256, 0.7154], ["Al", 0.1758, 0.7917, 0.7203], ["O", 0.6374, 0.3421, 0.4171], ["O", 0.4359, 0.1955, 0.3402], ["O", 0.3728, 0.0558, 0.576], ["O", 0.7611, 0.4724, 0.7032], ["O", 0.1028, 0.8196, 0.2464], ["Al", 0.4308, 0.5798, 0.725], ["O", 0.7656, 0.9268, 0.8548], ["Al", 0.8989, 0.5522, 0.6592], ["Al", 0.7411, 0.3291, 0.7373], ["Al", 0.4527, 0.7985, 0.5568], ["O", 0.5879, 0.2005, 0.5012], ["Al", 0.7253, 0.065, 0.3683], ["O", 0.271, 0.7551, 0.5727], ["O", 0.215, 0.6404, 0.3602], ["Ca", 0.1804, 0.3194, 0.7883], ["O", 0.1382, 0.918, 0.6021], ["O", 0.4373, 0.0245, 0.4204], ["Al", 0.8559, 0.118, 0.4826], ["Al", 0.2427, 0.1105, 0.5954], ["O", 0.1948, 0.9369, 0.8645], ["O", 0.6797, 0.2134, 0.5936], ["O", 0.468, 0.7368, 0.2658], ["Al", 0.9007, 0.0387, 0.814], ["Al", 0.5882, 0.6293, 0.4349], ["Al", 0.9031, 0.0746, 0.2765], ["O", 0.2216, 0.4634, 0.4263], ["O", 0.9617, 0.5853, 0.3937], ["O", 0.2557, 0.1042, 0.4343], ["O", 0.7557, 0.4566, 0.3346], ["O", 0.4714, 0.4913, 0.4723], ["O", 0.8022, 0.2419, 0.7016], ["O", 0.1421, 0.2054, 0.3651], ["O", 0.6841, 0.4758, 0.804], ["O", 0.0072, 0.9642, 0.8134], ["O", 0.5622, 0.5427, 0.7148], ["O", 0.3521, 0.4992, 0.319], ["Al", 0.5442, 0.0843, 0.5596], ["O", 0.3523, 0.7768, 0.8581], ["Al", 0.346, 0.9242, 0.8591], ["Ca", 0.417, 0.2887, 0.7218], ["O", 0.0124, 0.1811, 0.4475], ["Al", 0.9572, 0.8061, 0.781], ["O", 0.5019, 0.9441, 0.517], ["Al", 0.3136, 0.564, 0.373], ["O", 0.6633, 0.1745, 0.3643], ["O", 0.5283, 0.9536, 0.731], ["Al", 0.5174, 0.0714, 0.7694], ["Ca", 0.2808, 0.277, 0.2958], ["O", 0.8109, 0.7358, 0.7457], ["Al", 0.0402, 0.5753, 0.7724], ["O", 0.9169, 0.4341, 0.6196], ["Al", 0.288, 0.8926, 0.6076], ["O", 0.1917, 0.404, 0.517], ["O", 0.7114, 0.5755, 0.2535], ["O", 0.7184, 0.0755, 0.4387], ["O", 0.9009, 0.4564, 0.2447], ["O", 0.9611, 0.6571, 0.8096], ["O", 0.466, 0.9816, 0.2726], ["O", 0.0459, 0.3899, 0.3234], ["Al", 0.0267, 0.42, 0.2579], ["O", 0.4762, 0.7192, 0.6843], ["O", 0.0374, 0.5225, 0.4956], ["O", 0.0829, 0.7952, 0.4775], ["Ca", 0.2547, 0.7789, 0.2897], ["O", 0.3872, 0.6817, 0.5028], ["Al", 0.725, 0.8248, 0.5313], ["Al", 0.0027, 0.6276, 0.4596], ["O", 0.1179, 0.4945, 0.8167], ["Al", 0.6096, 0.166, 0.4344], ["Al", 0.4601, 0.8635, 0.6757], ["O", 0.8131, 0.0134, 0.7549], ["O", 0.2149, 0.7072, 0.7668], ["Ca", 0.7961, 0.3784, 0.5309], ["O", 0.8757, 0.8085, 0.5355], ["O", 0.5686, 0.2263, 0.7415], ["Al", 0.2011, 0.0217, 0.8002], ["Al", 0.053, 0.3767, 0.4716], ["O", 0.834, 0.6063, 0.4652], ["Al", 0.8794, 0.1367, 0.7073], ["Al", 0.1972, 0.2962, 0.5631], ["Ca", 0.134, 0.5315, 0.5759], ["Al", 0.6182, 0.2927, 0.3455], ["O", 0.6784, 0.7807, 0.4681], ["Al", 0.8267, 0.4963, 0.8334], ["O", 0.4759, 0.0356, 0.8992], ["Al", 0.7049, 0.5627, 0.7462], ["Al", 0.2852, 0.65, 0.8136], ["O", 0.9851, 0.2444, 0.2406], ["O", 0.8783, 0.6628, 0.6217], ["Ca", 0.5187, 0.8527, 0.439], ["O", 0.7381, 0.9753, 0.2553], ["O", 0.9092, 0.2707, 0.5143], ["O", 0.6088, 0.9047, 0.3473], ["O", 0.9723, 0.213, 0.8317], ["O", 0.1881, 0.5586, 0.2446], ["Al", 0.3364, 0.5227, 0.4795], ["O", 0.6822, 0.6088, 0.3869], ["Al", 0.0458, 0.5049, 0.3697], ["O", 0.1808, 0.3792, 0.617], ["H", 0.6862, 0.5818, 0.2187], ["H", 0.3618, 0.4252, 0.1923], ["H", 0.9839, 0.2239, 0.2042], ["H", 0.0161, 0.7578, 0.2322], ["H", 0.7818, 0.8959, 0.8869], ["H", 0.5144, 0.9935, 0.9198], ["H", 0.612, 0.099, 0.8512], ["H", 0.1345, 0.9227, 0.8926]]}, "structure_after_r2scan": {"lattice_angstrom": [[11.424, 0.0, 0.0], [-5.712, 9.894, 0.0], [0.0, 0.0, 25.94]], "sites_fractional": [["W", 0.0692, 0.6103, 0.0592], ["Se", 0.734, 0.2755, 0.9945], ["Se", 0.736, 0.2764, 0.1242], ["W", 0.2358, 0.9434, 0.0602], ["Se", 0.9022, 0.6095, 0.9948], ["Se", 0.9027, 0.6098, 0.1239], ["W", 0.0685, 0.109, 0.0588], ["Se", 0.7355, 0.776, 0.9949], ["Se", 0.7355, 0.7758, 0.1244], ["W", 0.2349, 0.4428, 0.0591], ["Se", 0.9012, 0.1088, 0.9947], ["Se", 0.9018, 0.1093, 0.1228], ["W", 0.4012, 0.7765, 0.0595], ["Se", 0.0688, 0.4433, 0.9945], ["Se", 0.068, 0.4426, 0.1233], ["W", 0.4016, 0.276, 0.0602], ["Se", 0.0692, 0.9422, 0.995], ["Se", 0.0681, 0.9431, 0.124], ["W", 0.5692, 0.6103, 0.0594], ["Se", 0.2361, 0.2763, 0.9949], ["Se", 0.2327, 0.2745, 0.1234], ["W", 0.7353, 0.9417, 0.0597], ["Se", 0.402, 0.61, 0.9949], ["Se", 0.4017, 0.6108, 0.1232], ["W", 0.5687, 0.1105, 0.0599], ["Se", 0.2358, 0.7778, 0.9949], ["Se", 0.2353, 0.7761, 0.1244], ["W", 0.7363, 0.4425, 0.0593], ["Se", 0.4013, 0.111, 0.9961], ["Se", 0.4025, 0.1098, 0.1249], ["W", 0.9017, 0.7758, 0.0594], ["Se", 0.5684, 0.4423, 0.9954], ["Se", 0.5704, 0.4437, 0.1237], ["W", 0.9011, 0.2765, 0.0587], ["Se", 0.5694, 0.9427, 0.9962], ["Se", 0.5686, 0.9428, 0.1242], ["O", 0.2807, 0.2027, 0.6564], ["O", 0.3798, 0.0179, 0.7967], ["Ca", 0.6927, 0.7358, 0.6522], ["Al", 0.0353, 0.2623, 0.3716], ["O", 0.8961, 0.1231, 0.3406], ["Al", 0.766, 0.4478, 0.2665], ["O", 0.9063, 0.4205, 0.7828], ["O", 0.6593, 0.1054, 0.8154], ["O", 0.8284, 0.0106, 0.5354], ["O", 0.3389, 0.2592, 0.5513], ["Al", 0.9435, 0.8032, 0.4719], ["O", 0.3208, 0.4285, 0.7157], ["Ca", 0.3118, 0.9476, 0.4921], ["O", 0.0426, 0.0359, 0.2734], ["Al", 0.5869, 0.9134, 0.2787], ["O", 0.0534, 0.6388, 0.7063], ["O", 0.6073, 0.7691, 0.5752], ["Al", 0.2067, 0.3052, 0.6725], ["O", 0.8863, 0.1447, 0.6373], ["O", 0.9802, 0.933, 0.4303], ["O", 0.9833, 0.3615, 0.4101], ["Al", 0.3404, 0.0607, 0.3817], ["Al", 0.788, 0.5272, 0.3989], ["Al", 0.9735, 0.8318, 0.5968], ["Ca", 0.4595, 0.2928, 0.4789], ["Al", 0.1573, 0.9781, 0.2773], ["Ca", 0.6215, 0.8811, 0.7962], ["O", 0.8928, 0.4243, 0.8797], ["Al", 0.9756, 0.3668, 0.8394], ["O", 0.3832, 0.4443, 0.2275], ["Al", 0.9273, 0.0558, 0.5932], ["Ca", 0.6206, 0.6783, 0.3188], ["O", 0.0968, 0.1281, 0.5755], ["Al", 0.4635, 0.1286, 0.2744], ["O", 0.4324, 0.6376, 0.7885], ["O", 0.3123, 0.111, 0.2508], ["O", 0.4883, 0.6637, 0.3984], ["O", 0.2891, 0.203, 0.7862], ["Al", 0.1096, 0.0966, 0.4196], ["O", 0.6222, 0.2799, 0.2704], ["O", 0.2268, 0.9507, 0.3358], ["O", 0.5176, 0.9392, 0.6127], ["Al", 0.8328, 0.2666, 0.6335], ["Al", 0.3546, 0.5682, 0.2567], ["O", 0.891, 0.9096, 0.6265], ["O", 0.1377, 0.8999, 0.7506], ["O", 0.3186, 0.8715, 0.6744], ["O", 0.0723, 0.2383, 0.7164], ["Al", 0.1973, 0.804, 0.721], ["O", 0.6545, 0.3458, 0.4176], ["O", 0.4505, 0.1988, 0.3407], ["O", 0.3901, 0.0617, 0.5771], ["O", 0.7837, 0.4851, 0.7041], ["O", 0.1126, 0.8207, 0.2482], ["Al", 0.4515, 0.5915, 0.7255], ["O", 0.7874, 0.9419, 0.8557], ["Al", 0.9203, 0.5627, 0.6598], ["Al", 0.7626, 0.3419, 0.7385], ["Al", 0.468, 0.8028, 0.5573], ["O", 0.6028, 0.2033, 0.5015], ["Al", 0.7382, 0.0664, 0.3679], ["O", 0.2885, 0.7599, 0.5757], ["O", 0.2283, 0.6425, 0.3588], ["Ca", 0.2033, 0.3342, 0.7892], ["O", 0.1543, 0.9246, 0.6022], ["O", 0.4513, 0.0281, 0.4206], ["Al", 0.87, 0.1214, 0.4826], ["Al", 0.2604, 0.1176, 0.596], ["O", 0.2187, 0.9525, 0.8644], ["O", 0.6975, 0.2204, 0.594], ["O", 0.4808, 0.7381, 0.2644], ["Al", 0.9234, 0.0524, 0.815], ["Al", 0.6029, 0.634, 0.4349], ["Al", 0.9157, 0.0772, 0.2755], ["O", 0.2362, 0.468, 0.426], ["O", 0.9763, 0.5886, 0.3932], ["O", 0.2702, 0.1083, 0.4347], ["O", 0.77, 0.4595, 0.3343], ["O", 0.4861, 0.4967, 0.4727], ["O", 0.8234, 0.2546, 0.7024], ["O", 0.1564, 0.2094, 0.3653], ["O", 0.706, 0.484, 0.8039], ["O", 0.0286, 0.9764, 0.8143], ["O", 0.5825, 0.5533, 0.7156], ["O", 0.367, 0.5028, 0.3181], ["Al", 0.5617, 0.088, 0.5606], ["O", 0.3856, 0.8005, 0.8569], ["Al", 0.3723, 0.945, 0.8585], ["Ca", 0.4368, 0.3004, 0.7218], ["O", 0.027, 0.1849, 0.4479], ["Al", 0.9778, 0.8178, 0.7822], ["O", 0.5152, 0.9477, 0.5171], ["Al", 0.3273, 0.5668, 0.3723], ["O", 0.6765, 0.1761, 0.3647], ["O", 0.5515, 0.9656, 0.731], ["Al", 0.5388, 0.0847, 0.7679], ["Ca", 0.2932, 0.2784, 0.2952], ["O", 0.8309, 0.7466, 0.7476], ["Al", 0.0623, 0.588, 0.7736], ["O", 0.9355, 0.4435, 0.6198], ["Al", 0.3031, 0.8992, 0.6084], ["O", 0.2058, 0.4067, 0.5165], ["O", 0.714, 0.5695, 0.2531], ["O", 0.7323, 0.0773, 0.4386], ["O", 0.9133, 0.4595, 0.2438], ["O", 0.9821, 0.6687, 0.8109], ["O", 0.4777, 0.9822, 0.2724], ["O", 0.0592, 0.3924, 0.3221], ["Al", 0.0388, 0.4218, 0.2565], ["O", 0.4955, 0.7291, 0.6842], ["O", 0.0534, 0.5263, 0.4947], ["O", 0.0991, 0.7991, 0.4782], ["Ca", 0.2676, 0.7804, 0.2882], ["O", 0.3989, 0.6846, 0.5037], ["Al", 0.7404, 0.8301, 0.531], ["Al", 0.019, 0.6321, 0.4591], ["O", 0.1411, 0.5101, 0.8192], ["Al", 0.6246, 0.1685, 0.4348], ["Al", 0.4821, 0.8752, 0.6757], ["O", 0.8344, 0.0264, 0.7564], ["O", 0.2363, 0.7209, 0.7682], ["Ca", 0.8104, 0.3825, 0.5303], ["O", 0.8904, 0.8123, 0.5356], ["O", 0.5895, 0.239, 0.7399], ["Al", 0.2213, 0.0345, 0.8001], ["Al", 0.0677, 0.3791, 0.4707], ["O", 0.8503, 0.6114, 0.465], ["Al", 0.8998, 0.1487, 0.7083], ["Al", 0.2133, 0.301, 0.5628], ["Ca", 0.1512, 0.5368, 0.5747], ["Al", 0.6334, 0.2954, 0.3456], ["O", 0.6921, 0.7858, 0.468], ["Al", 0.8481, 0.5073, 0.8348], ["O", 0.4993, 0.064, 0.8979], ["Al", 0.7257, 0.5739, 0.7469], ["Al", 0.3091, 0.6666, 0.8149], ["O", 0.9938, 0.2458, 0.2395], ["O", 0.8965, 0.6722, 0.623], ["Ca", 0.5308, 0.8557, 0.4393], ["O", 0.7507, 0.9789, 0.2541], ["O", 0.923, 0.2749, 0.5137], ["O", 0.6212, 0.9065, 0.3466], ["O", 0.9966, 0.2269, 0.8329], ["O", 0.2011, 0.5576, 0.2422], ["Al", 0.3502, 0.5269, 0.4795], ["O", 0.6948, 0.6103, 0.3871], ["Al", 0.0588, 0.5073, 0.3686], ["O", 0.1988, 0.3857, 0.6167], ["H", 0.6706, 0.5629, 0.2205], ["H", 0.3712, 0.4212, 0.1917], ["H", 0.9783, 0.2232, 0.2032], ["H", 0.0292, 0.7613, 0.2311], ["H", 0.7996, 0.9232, 0.8906], ["H", 0.5439, 0.0275, 0.9183], ["H", 0.6359, 0.1226, 0.8496], ["H", 0.1546, 0.9334, 0.8915]]}, "definitions": "The barrier for holes is the channel's valence edge less the insulator's, and that for electrons is the insulator's conduction edge less the channel's. By our own rule, the glass's valence edge passes over one filled level for every 20 anions, which in oxides usually puts it 0.2 to 0.7 eV under the highest, and with nitrogen can put it further. Its conduction edge passes over up to as many empty levels that are spread over fewer than ten atoms.", "run_times": ["r²SCAN and HSE06 on the channel in our DFT code, 2 runs (3 to 12 atoms): 24 to 45 s each on 16 vCPUs (AMD EPYC, Intel Xeon).", "melt, quench and vibrations of the glass with PET-MAD, 6 runs (120 atoms): 2,624 to 3,227 s each on 4 vCPUs (AMD EPYC).", "r²SCAN relaxation of the glass in our DFT code, 6 runs (120 atoms): 98 to 275 s each on 16 vCPUs (AMD EPYC).", "levels of the glass in our DFT code, once with HSE06 and twice with dielectric-dependent PBE0, 6 runs (120 atoms): 168 to 495 s each on 16 vCPUs (AMD EPYC, Intel Xeon).", "melt and quench of the film with PET-MAD, 16 runs (156 atoms): 1,001 to 3,223 s each on 4 vCPUs (AMD EPYC, Intel Xeon).", "relaxation of the sheet on the film with PET-MAD and D3, 16 runs (192 atoms): 408 to 915 s each on 4 vCPUs (AMD EPYC, Intel Xeon).", "r²SCAN+rVV10 relaxation of the stack in our DFT code, 16 runs (192 atoms): 63 to 142 s each on 16 vCPUs (AMD EPYC, Intel Xeon)."]}